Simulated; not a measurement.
{"material": "amorphous Sb₅₄Te₄₆", "nominal_atomic_percent": {"Sb": 54.0, "Te": 46.0}, "how_its_cells_were_made": "A learned potential (a NEP) cooled 6 melts of about 100 atoms (starting temperature 1200 K) at 2.1 K/ps, under 0.3 GPa, and another, PET-MAD, annealed them. VASP, in r²SCAN+rVV10 without spin, then relaxed each glass's atoms and volume at 0 K. The melts were cooled under a load, which was chosen to bring six trial glasses near their measured densities. So fast a quench leaves more disorder than a real glass has, and the composition may really crystallise or unmix.", "cell": "Number 3 of 6. One cell's values scatter about the glass's.", "atoms_in_the_cell": {"Sb": 54, "Te": 46}, "structure": {"method": "A learned potential's quench, last relaxed in r²SCAN+rVV10 by our DFT code.", "cubic_cell_side_angstrom": 15.122, "positions_angstrom": {"Sb": [[9.1, 14.82, 10.41], [10.23, 15.11, 1.56], [14.4, 10.21, 15.08], [7.05, 2.01, 7.28], [6.1, 7.38, 0.47], [6.0, 14.74, 1.98], [14.4, 7.04, 4.14], [12.07, 13.75, 7.53], [10.03, 4.91, 8.54], [13.65, 3.72, 6.44], [8.76, 6.3, 0.18], [3.78, 5.74, 3.23], [11.41, 8.83, 1.3], [3.26, 10.32, 0.31], [3.89, 13.51, 3.51], [6.56, 3.33, 3.4], [2.11, 14.48, 1.39], [2.6, 1.5, 5.18], [10.04, 12.15, 8.92], [3.14, 7.49, 9.65], [3.81, 11.55, 11.32], [1.59, 13.54, 7.99], [8.27, 0.31, 14.49], [4.05, 14.38, 6.56], [10.22, 0.84, 8.01], [14.94, 2.03, 13.43], [14.96, 8.78, 10.82], [7.18, 11.14, 15.07], [3.18, 3.08, 8.7], [14.68, 6.24, 14.28], [11.48, 14.27, 12.08], [13.16, 7.17, 9.0], [1.44, 10.25, 13.18], [6.59, 8.8, 6.61], [10.55, 4.55, 3.72], [5.14, 5.41, 9.47], [13.21, 4.25, 12.64], [0.41, 13.09, 12.14], [10.94, 12.37, 1.03], [12.51, 1.05, 0.16], [2.82, 14.19, 10.87], [2.49, 9.72, 4.63], [5.57, 11.33, 7.56], [14.34, 11.53, 9.94], [3.54, 0.72, 13.18], [7.36, 7.15, 8.84], [9.43, 10.87, 5.24], [10.69, 13.49, 5.02], [13.73, 10.68, 6.67], [14.85, 4.96, 9.84], [12.81, 12.62, 3.25], [13.94, 2.56, 2.27], [5.13, 4.91, 12.35], [7.32, 8.46, 11.45]], "Te": [[4.9, 10.86, 3.55], [7.89, 5.65, 12.44], [13.07, 8.43, 12.88], [8.4, 3.43, 1.31], [11.98, 2.02, 4.94], [0.17, 0.26, 3.34], [1.63, 6.16, 11.72], [4.64, 3.47, 6.24], [1.23, 11.42, 1.96], [0.54, 12.43, 5.53], [1.68, 5.47, 7.82], [9.5, 7.45, 2.93], [4.67, 12.62, 14.53], [12.53, 9.94, 4.12], [10.34, 9.6, 7.63], [0.5, 4.49, 4.41], [12.88, 6.35, 1.38], [11.95, 6.13, 5.73], [11.72, 11.37, 11.13], [13.35, 12.77, 14.53], [2.42, 10.88, 8.85], [1.9, 7.78, 2.52], [8.28, 4.55, 5.41], [4.65, 8.19, 12.25], [2.12, 2.83, 11.93], [6.53, 11.47, 10.22], [0.87, 3.61, 0.54], [9.77, 1.71, 12.4], [5.88, 1.99, 12.29], [7.69, 12.85, 6.46], [9.67, 8.95, 14.18], [11.29, 3.55, 14.68], [11.89, 2.8, 9.22], [3.93, 1.66, 1.72], [13.83, 0.17, 10.85], [7.84, 3.41, 9.62], [7.38, 0.75, 4.2], [5.18, 0.49, 8.94], [6.14, 7.29, 3.28], [0.85, 1.62, 7.44], [10.87, 6.51, 10.71], [7.97, 12.25, 2.39], [8.59, 12.85, 13.28], [3.98, 7.77, 6.32], [4.44, 5.1, 0.51], [0.19, 8.3, 6.76]]}}, "density": {"method": "The volume that VASP's r²SCAN+rVV10 gave after the learned potential's quench.", "known_error": "It was about 4% under the measured density in 32 chalcogenide glasses and films.", "g_per_cm3": 5.98}, "thermal_conductivity": {"method": "Calculated by the harmonic theory of Allen and Feldman, in r²SCAN+rVV10 without spin, by our plane-wave PAW DFT code. That relaxed the cell's atoms again at its volume, to 0.003 eV/Å, and found its force constants by perturbation theory, at 300 eV and Γ. They were interpolated to 4×4×4 wavevectors, with the long-ranged forces of the Born charges. A mode's diffusivity sums its couplings to the others by the heat flux, and we gave that sum's delta function a Gaussian's standard deviation of 0.27 meV, which is four spacings of the lower half of the modes. The modes have Bose–Einstein statistics, and the structure is frozen at every temperature. Anharmonicity, the long free paths of sound waves, any electrons' heat and a film's interfaces are left out.", "known_error": "It usually reads low, and it failed its check on changes. For about 35 chalcogenide glasses and films at room temperature, it gave a median of about 0.75 of the measured value, and 0.6 to 1.15 for eight in ten. Most bulk selenides read about 0.7, as did Ge₂Sb₂Te₅, the best-measured film, while one laboratory's films and two Te-rich glasses mostly read high. It followed the changes among bulk Ge–Ga–Se glasses, but among like tellurides it did worse than assuming none. Other temperatures are unchecked, and many such glasses soften or crystallise below 600 K.", "cautions": ["Some of these results are doubtful; see the notes after them."], "at_300_k_w_per_m_k": 0.168, "along_x_y_and_z_at_300_k_w_per_m_k": [0.174, 0.16, 0.169], "by_temperature_w_per_m_k": {"100 K": 0.157, "150 K": 0.163, "200 K": 0.166, "250 K": 0.167, "300 K": 0.168, "400 K": 0.168, "500 K": 0.169, "600 K": 0.169}, "notes_on_the_results": {"cautions": ["In this cell, some interpolated modes away from Γ are imaginary, and are left out."]}}, "dielectric_response": {"method": "Perturbation theory in r²SCAN+rVV10 by our DFT code, on one shifted k-point, with the ions' part from the harmonic modes at Γ. One soft mode can dominate that part in a cell.", "known_error": "These weren't checked against measurements, and defect levels in a quenched cell's gap can inflate them. In 99 chalcogenide cells the electronic constant was a median 6% above that of a method in VASP, and the static one 9%. In this cell, the program warned that the k-points may be too few for this response.", "electronic_dielectric_constant": 24.0, "static_dielectric_constant": 55.5, "mean_born_charges_e": {"Sb": 2.12, "Te": -2.49}}, "notes_on_the_results": {"remarks": ["6 of the 6 melts showed Bragg peaks at first, and ended amorphous only when cooled again, faster."]}, "run_times": ["r²SCAN+rVV10 relaxation, perturbation theory with a field and Allen–Feldman sums in our DFT code (100 atoms): 3,723 s on 16 vCPUs (AMD EPYC)."]}